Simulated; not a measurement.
{"formula": "LiBiPd2O4", "space_group": "P4/nmm", "property": "Seebeck coefficient against doping and temperature", "of": {"carriers": "holes"}, "method": {"name": "Boltzmann equation at a constant relaxation time, on HSE06's bands with spin–orbit coupling, as our own script fitted them to its levels and r²SCAN's", "program": "The DFT code and BoltzTraP2 26.3.1", "known_error": "In our tests on 16 doped crystals with gaps under 1 eV in r²SCAN, it missed 66 measured coefficients by 20 μV/K in the median, and nine in ten by under 70."}, "notes": ["BoltzTraP2 interpolated the bands from 118 k-points that symmetry leaves distinct, and misses further points near the edges by about 2 meV.", "Each mass is that of one parabolic band with as many holes and the same conductivity or Seebeck coefficient.", "The values without an axis are for grains of all orientations side by side.", "While one sign of carrier conducts, the coefficient depends on how the relaxation time changes with energy, and not on its length. The second set of values has scattering in proportion to the density of states, which in doped crystals missed measurements by more, nearly always falling short, and sometimes had the wrong sign.", "The highest power factor is sought among the dopings of 10¹⁷ to 10²¹ per cm³ that give the coefficient the carriers' own sign, and leave the Fermi level within 0.5 eV of the gap.", "Doping only moves the Fermi level in the static crystal's bands, which is crude at 10²¹ per cm³. Phonon drag and polarons are left out, and whether the crystal can be so doped or so heated isn't calculated."], "caution": "Some of these results are doubtful; see the notes after them.", "structure": {"origin_choice": 2, "cell": {"a": 6.906, "c": 4.364}, "sites": [["Li", "2a", 0.75, 0.25, 0], ["Bi", "2c", 0.25, 0.25, -0.0103], ["Pd", "4e", 0, 0, 0.5], ["O", "8i", 0.25, 0.5239, 0.2622]], "relaxed_in": "r²SCAN", "starting_structure": "a measured one from the Crystallography Open Database"}, "values": {"net_doping_per_cm3": [1e+18, 1e+19, 1e+20, 1e+21], "seebeck_coefficient_microvolt_per_K": {"300 K": [482, 288, 121, 33], "600 K": [580, 383, 196, 69], "900 K": [641, 443, 252, 103]}, "seebeck_coefficient_with_scattering_by_density_of_states_microvolt_per_K": {"300 K": [426, 233, 80, -2], "600 K": [519, 322, 140, 6], "900 K": [572, 375, 184, 25]}, "seebeck_coefficient_by_axis_microvolt_per_K": {"a": {"300 K": [482, 288, 123, 36], "600 K": [584, 387, 201, 78], "900 K": [649, 452, 261, 118]}, "c": {"300 K": [483, 288, 118, 28], "600 K": [575, 378, 190, 56], "900 K": [630, 432, 239, 81]}}, "conductivity_over_relaxation_time_1e18_per_ohm_m_s": {"300 K": [0.03, 0.3, 2.8, 20], "600 K": [0.027, 0.27, 2.6, 19], "900 K": [0.024, 0.24, 2.3, 17]}, "conductivity_over_relaxation_time_by_axis_1e18_per_ohm_m_s": {"a": {"300 K": [0.024, 0.24, 2.2, 17], "600 K": [0.022, 0.22, 2.1, 17], "900 K": [0.02, 0.2, 1.9, 15]}, "c": {"300 K": [0.042, 0.42, 3.9, 25], "600 K": [0.037, 0.37, 3.5, 23], "900 K": [0.032, 0.31, 3.0, 20]}}, "undoped_seebeck_coefficient_microvolt_per_K": {"900 K": -356}, "undoped_seebeck_coefficient_with_scattering_by_density_of_states_microvolt_per_K": {"900 K": -464}, "undoped_seebeck_coefficient_by_axis_microvolt_per_K": {"a": {"900 K": -474}, "c": {"900 K": -130}}, "undoped_conductivity_over_relaxation_time_1e18_per_ohm_m_s": {"900 K": 0.0002}, "undoped_conductivity_over_relaxation_time_by_axis_1e18_per_ohm_m_s": {"a": {"900 K": 0.0002}, "c": {"900 K": 0.00021}}, "undoped_carriers_of_each_sign_per_cm3": {"900 K": 2900000000000000.0}, "fermi_level_below_the_valence_band_top_eV": {"300 K": [-0.08, -0.02, 0.07, 0.31], "600 K": [-0.22, -0.1, 0.04, 0.29], "900 K": [-0.39, -0.21, -0.01, 0.26]}, "conductivity_mass_in_electron_masses": {"300 K": [0.94, 0.95, 1.0, 1.4], "600 K": [1.0, 1.1, 1.1, 1.5], "900 K": [1.2, 1.2, 1.2, 1.7]}, "seebeck_mass_in_electron_masses": {"300 K": [0.92, 0.92, 0.98, 1.1], "600 K": [0.98, 0.98, 1.0, 1.2], "900 K": [1.0, 1.0, 1.1, 1.2]}, "highest_power_factor_over_relaxation_time_1e10_W_per_m_K2_s": {"300 K": 4.0, "600 K": 11, "900 K": 19}, "doping_at_that_power_factor_per_cm3": {"300 K": 9e+19, "600 K": 2e+20, "900 K": 5e+20}, "seebeck_coefficient_at_that_power_factor_microvolt_per_K": {"300 K": 128, "600 K": 140, "900 K": 141}, "gap_of_these_bands_eV": 1.66}, "ground_state": {"method": "r²SCAN", "program": "dft", "energy_above_hull_meV_per_atom": 0, "magnetic_order": "none"}, "notes_on_the_results": {"notes": ["The bands are r²SCAN's, corrected by a fit to HSE06's own levels at 37 k-points. Near the edges the fit misses a point that is left out of it by about 5 meV, on average.", "The bands have a gap of 1.66 eV, against a gap of 0.60 eV in r²SCAN with spin–orbit coupling.", "Within 0.3 eV of their top, the valence bands have maxima at Z (one valley). Valleys with a barrier of under 15 meV between them count as one.", "The undoped values hang on the gap, and the coefficient above all on the assumption that electrons and holes have the same relaxation time. At 900 K they hold only for a perfect crystal, since a real one's defects can outnumber so few carriers. At 900 K the coefficient can be tens of μV/K off, since the sums count no state over 18 kT from the Fermi level. At 300 and 600 K the gap is too wide for the sums to give them.", "The remaining notes are on the crystal's structure and ground state.", "In our tests on compounds of Rh, Ir, Pd, Pt or Au with oxygen or a halogen, so narrow a gap in r²SCAN was typically 45 to 65% narrower than HSE06's, which may itself be too wide."]}, "run_times": {"this_property": ["r²SCAN+SOC single point with band energies, 6 runs (16 atoms, 90 k-points): from 10 s (bands at 35 k-points) to 19 s (bands at 30 k-points) on 16 vCPUs, summing to 80 s.", "Gaussian-process model of a hybrid's correction to the bands, 3 runs: 1 s each on 4 vCPUs (AMD EPYC), summing to 3 s.", "HSE06+SOC single point with band energies, 2 runs (16 atoms, 16 k-points, light settings): 2.7 min (bands at 18 k-points) and 3.0 min (bands at 12 k-points) on 16 vCPUs (Intel Xeon).", "BoltzTraP2, band interpolation and Boltzmann transport (16 atoms, 7 bands, 118 irreducible k-points): 3 s on 4 vCPUs (AMD EPYC).", "BoltzTraP2, band interpolation and search for valleys (16 atoms, 7 bands, 118 irreducible k-points): 2 s on 4 vCPUs (AMD EPYC).", "Together these used 1.9 vCPU-hours."]}}